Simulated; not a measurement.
{"formula": "MgCd4S5", "space_group": "I-4", "property": "dielectric response", "method": {"name": "r²SCAN perturbation theory for the field, and r²SCAN+rVV10 finite displacements for the vibrations, at 0 K", "program": "dft", "known_error": "In our tests against measurements, in r²SCAN, electronic permittivities of main-group and closed-shell compounds were typically 4% too high (65 crystals), and static ones under 20 were 4% off (85, mostly measured at room temperature)."}, "notes": ["The indices and the reflectance, at normal incidence, hold well below the gap and above the vibrations, and the polarisability is by Clausius and Mossotti's relation.", "Tensors have x along a and y in the plane of a and b, and a Born tensor is that of the atom at its site's listed position, with a row for each direction of the field. An element's sites are numbered in the structure's order.", "The listed frequencies are harmonic, at Γ and transverse, with each degenerate set given once. Stability away from Γ wasn't calculated.", "The static permittivity is for a cell that keeps its shape, so it leaves out any part from a piezoelectric strain.", "The remaining notes are on the crystal's structure and ground state.", "The gap in r²SCAN+rVV10 is typically 20 to 30% too narrow, by our tests."], "values": {"static_permittivity": 8.23, "electronic_permittivity": 5.04, "ionic_permittivity": 3.2, "refractive_index": 2.24, "principal_refractive_indices": [2.244, 2.244, 2.244], "birefringence": 0.0, "reflectance_below_the_gap": 0.147, "electronic_polarisability_Å3_per_formula_unit": 33.5, "static_permittivity_tensor": [[8.24, 0, 0], [0, 8.24, 0], [0, 0, 8.22]], "electronic_permittivity_tensor": [[5.04, 0, 0], [0, 5.04, 0], [0, 0, 5.04]], "born_charges_e": [{"site": "Mg", "mean": 1.93, "tensor": [[1.93, -0.01, 0], [0.01, 1.93, 0], [0, 0, 1.93]]}, {"site": "Cd", "mean": 2.14, "tensor": [[2.16, -0.04, -0.13], [-0.04, 2.12, -0.02], [0.16, 0, 2.14]]}, {"site": "S1", "mean": -2.1, "tensor": [[-2.11, 0.01, 0], [-0.01, -2.11, 0], [0, 0, -2.09]]}, {"site": "S2", "mean": -2.1, "tensor": [[-2.1, -0.02, -0.01], [-0.02, -2.09, 0.04], [0.01, 0.04, -2.1]]}], "infrared_active_frequencies_cm-1": [59, 66, 83, 96, 178, 181, 249, 249, 273, 278, 282, 290, 345, 347], "permittivity_that_each_adds": [0.0, 0.01, 0.07, 0.04, 0.16, 0.36, 1.37, 0.68, 0.01, 0.02, 0.03, 0.02, 0.29, 0.13], "other_optical_frequencies_cm-1": [59, 71, 134, 266, 280, 295], "highest_polar_longitudinal_frequency_cm-1": 369}, "structure": {"cell": {"a": 9.181, "c": 5.81}, "sites": [["Mg", "2a", 0, 0, 0], ["Cd", "8g", 0.1005, 0.2981, 0.5008], ["S", "2c", 0, 0.5, 0.25], ["S", "8g", 0.0966, 0.8053, 0.7585]], "relaxed_in": "r²SCAN+rVV10", "starting_structure": "a calculated one, made by putting other elements into a structure from the Materials Project or the Crystallography Open Database and relaxing it with the learned potential PET-OMat"}, "ground_state": {"method": "r²SCAN+rVV10", "program": "dft", "energy_above_hull_meV_per_atom": 14, "magnetic_order": "none"}, "notes_on_the_results": {"notes": ["Of the 3.20 that the ions add to the mean permittivity, 1.37 comes from the vibration at 249 cm⁻¹ (kinetic energy 80% S and 15% Cd), 0.68 from that at 249 cm⁻¹ (79% S and 16% Cd) and 0.36 from that at 181 cm⁻¹ (38% Cd, 36% S and 26% Mg). The lowest vibration that adds 0.1 or more is at 178 cm⁻¹ (39% Cd, 34% S and 27% Mg), and adds 0.16. The polar vibrations' mean frequency, weighted by what each adds and taken over inverse squares, is 231 cm⁻¹. That leaves out those under 96 cm⁻¹, which together add only 0.08.", "The lowest optical vibration's kinetic energy is 88% Cd and 12% S, and the highest one's 51% Mg and 49% S."]}, "run_times": {"this_property": ["r²SCAN+rVV10 finite-difference Γ-point phonons with their ground state (10 atoms, 81 k-points): 60 s on 16 vCPUs (AMD EPYC).", "r²SCAN DFPT permittivity and Born charges with their ground state (10 atoms, 81 k-points, further k-points of its own for the field's response): 35 s on 16 vCPUs (AMD EPYC).", "Together these used 25 vCPU-minutes."]}}